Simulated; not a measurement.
{"formula": "Si2As2O7", "space_group": "P-1", "property": "effective masses", "method": {"name": "r²SCAN+rVV10 without spin–orbit coupling or phonons, as the bare bands' conductivity masses, averaged over each edge's carriers at 300 K", "program": "The DFT code and BoltzTraP2 26.3.1", "known_error": "We have no test on bands as narrow as its holes', whose masses depend strongly on the functional, and whose real carriers often hop as small polarons, while in our tests the electrons' masses of 12 semiconductors were 8% off HSE06's."}, "notes": ["A carrier's mass is the harmonic mean over directions.", "The distance to the next band is the least at one k-point, among the states within 0.1 eV of the edge.", "Coordinates of k are in the reciprocal axes of the conventional cell.", "The remaining notes are on the crystal's structure and ground state.", "The gap in r²SCAN+rVV10 is typically 20 to 30% too narrow, by our tests."], "caution": "The crystal's structure or ground state is in some doubt; see the notes after the results.", "structure": {"cell": {"a": 7.09, "b": 7.021, "c": 12.782, "alpha": 90.12, "beta": 98.9, "gamma": 92.16}, "sites": [["Si", "2i", -0.018, 0.2951, 0.1278], ["Si", "2i", 0.2431, 0.8419, 0.6168], ["Si", "2i", 0.3637, 0.7145, 0.4023], ["Si", "2i", 0.4082, 0.8251, 0.1886], ["As", "2i", -0.0056, 0.7515, 0.1119], ["As", "2i", 0.1945, 0.2832, 0.3657], ["As", "2i", 0.2402, 0.3091, 0.6655], ["As", "2i", 0.4401, 0.7531, 0.8479], ["O", "2i", -0.0473, 0.2868, 0.3903], ["O", "2i", 0.089, 0.4881, 0.8819], ["O", "2i", 0.0706, 0.2217, 0.0257], ["O", "2i", 0.2064, 0.8352, 0.8567], ["O", "2i", 0.1998, 0.0611, 0.64], ["O", "2i", 0.1532, 0.2647, 0.2254], ["O", "2i", 0.2135, 0.5377, 0.371], ["O", "2i", 0.2421, 0.7011, 0.1127], ["O", "2i", 0.3213, 0.8281, 0.5048], ["O", "2i", 0.3401, 0.8632, 0.3033], ["O", "2i", 0.4073, 0.7534, 0.7053], ["O", "2i", 0.4, 0.2988, 0.7883], ["O", "2i", 0.4158, 0.3552, 0.5804], ["O", "2i", 0.5545, -0.0204, 0.8716]], "relaxed_in": "r²SCAN+rVV10", "starting_structure": "a calculated one from the Materials Project"}, "values": {"electron_mass_mₑ": 1.8, "electron_masses_by_direction_mₑ": {"at 4° from [1−10]": 0.94, "at 4° from [110]": 2.2, "at 2° from the normal to the ab plane": 5.8}, "electron_mass_within_layers_mₑ": 3.1, "electron_density_of_states_mass_mₑ": 1.9, "effective_density_of_conduction_states_at_300_K_per_cm3": 6.5e+19, "conduction_bottom_at": "zone-boundary point k = (−0.5, 0.5, 0.5)", "distance_to_the_next_conduction_band_eV": 0.13, "hole_mass_mₑ": 7.4, "hole_masses_by_direction_mₑ": {"at 4° from a": 3.3, "at 15° from the normal to the ac plane": 15, "at 15° from the normal to the ab plane": 29}, "hole_mass_within_layers_mₑ": 8.9, "hole_density_of_states_mass_mₑ": 9.1, "effective_density_of_valence_states_at_300_K_per_cm3": 6.9e+20, "valence_top_at": "zone-boundary point k = (−0.5, 0.5, 0.5)", "distance_to_the_next_valence_band_eV": 0.01}, "ground_state": {"method": "r²SCAN+rVV10", "program": "dft", "energy_above_hull_meV_per_atom": 56, "magnetic_order": "none"}, "notes_on_the_results": {"notes": ["The remaining notes are on the crystal's structure and ground state.", "The crystal's relaxation moved far from the starting structure."]}, "run_times": {"this_property": ["r²SCAN+rVV10 single point with band energies, 6 runs (44 atoms, 16 k-points): from 24 s (bands at 1 k-point) to 4.0 min (bands at 320 k-points) on 16 vCPUs (Intel Xeon), summing to 11 min.", "BoltzTraP2, band interpolation and Boltzmann transport (44 atoms, 10 bands, 532 irreducible k-points): 4 s on 4 vCPUs (AMD EPYC).", "Together these used 2.9 vCPU-hours."]}}